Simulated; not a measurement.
{"formula": "Ca2Al", "space_group": "Pnma", "property": "Bader charges", "method": {"name": "r²SCAN, with Bader's analysis of the density", "program": "our DFT code", "known_error": "In our tests on over 100 crystals, our DFT code's and VASP's mean charges of an element differed by 0.01 e in the median, and by about 0.3 e at most, in perchlorates, where our DFT code's match a calculation with all the electrons."}, "notes": ["A Bader charge is not an oxidation state: in a salt it's usually smaller, and in an alloy it also counts how the atoms share the space.", "Our own script averages the atoms' charges, and gives any maximum of the density on a bond between two like atoms of a non-metal or metalloid to those atoms.", "Electrons between the atoms, as in an electride, count as an atom's unless the density has a maximum there."], "values": {"mean_charges_e": {"Ca": 1.24, "Al": -2.47}, "mean_basin_volumes_Å3": {"Ca": 17.6, "Al": 56.5}}, "structure": {"cell": {"a": 7.115, "b": 5.275, "c": 9.786}, "sites": [["Ca", "4c", 0.0343, 0.25, 0.2004], ["Ca", "4c", 0.1741, 0.25, 0.5667], ["Al", "4c", 0.2232, 0.25, 0.889]], "relaxed_in": "r²SCAN", "starting_structure": "a calculated one from the Alexandria database"}, "ground_state": {"method": "r²SCAN", "program": "our DFT code", "energy_above_hull_meV_per_atom": 36, "magnetic_order": "none"}, "run_times": {"this_property": ["Our DFT code, r²SCAN single point with Bader charges (12 atoms, 240 k-points): 12 s on 16 vCPUs (Intel Xeon)."]}}